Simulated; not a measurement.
{"formula": "Ti2ZnN", "space_group": "R-3m", "property": "electric field gradients and quadrupole couplings", "method": {"name": "r²SCAN", "program": "dft", "known_error": "In our tests on 74 crystals, 83 quadrupole couplings of various elements lay typically 10% from the measured ones, and within 25% four times in five, though small ones can be far off."}, "notes": ["The gradients are for atoms at rest. Vzz is the tensor's principal value of largest size. A coupling is the size of eQVzz/h, for the isotope's tabulated quadrupole moment Q (Stone, IAEA, INDC(NDS)-0833, 2021)."], "caution": "Some of these results are doubtful; see the notes after them.", "values": {"sites": {"Ti": {"Vzz_1e21_V_per_m2": 2.17, "asymmetry": 0.0, "isotope": "49Ti", "quadrupole_coupling_size_MHz": 13.0, "highest_NQR_line_MHz": 2.78}, "Zn": {"Vzz_1e21_V_per_m2": -9.37, "asymmetry": 0.0, "isotope": "67Zn", "quadrupole_coupling_size_MHz": 27.7, "highest_NQR_line_MHz": 8.3}, "N": {"Vzz_1e21_V_per_m2": -0.11, "asymmetry": 0.0, "Vzz_axis": "along c", "isotope": "14N", "quadrupole_coupling_size_MHz": 0.056, "highest_NQR_line_MHz": 0.042}}}, "structure": {"cell": {"a": 2.995, "c": 19.947}, "sites": [["Ti", "6c", 0, 0, 0.2237], ["Zn", "3a", 0, 0, 0], ["N", "3b", 0, 0, 0.5]], "relaxed_in": "r²SCAN", "starting_structure": "a calculated one from the Alexandria database"}, "ground_state": {"method": "r²SCAN", "program": "dft", "energy_above_hull_meV_per_atom": 41, "magnetic_order": "none"}, "notes_on_the_results": {"notes": ["By Löwdin's projections, N's p orbital along the axis of Vzz holds 1.43 electrons, and the two across it 1.42 each on average. These counts move charge from anions to cations, so they compare only between sites with like neighbours, and to about 0.03 electron. In our tests an imbalance of under 0.2 electron followed the gradient poorly.", "At Ti and Zn, a coarser mesh of k-points may change the gradient by up to a quarter, or by 0.04 × 10²¹ V/m² where it is small.", "The remaining notes are on the crystal's structure and ground state.", "The crystal lies 41 meV per atom above another structure of this formula, one from the Materials Project in space group Cmcm."]}, "run_times": {"this_property": ["r²SCAN single point with electric field gradients, 2 runs (4 atoms): 10 s (10,584 k-points) and 18 s (21,600 k-points) on 16 vCPUs (AMD EPYC).", "r²SCAN single point (4 atoms, 5,324 k-points): 22 s on 4 vCPUs (AMD EPYC).", "Together these used 8.9 vCPU-minutes."]}}